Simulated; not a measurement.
{"material": "amorphous Si₅₉Al₄₁ oxynitride with 49% N", "family": "silicate glasses and oxynitrides", "design": {"base": "Si", "second": "Al", "second_percent": 41, "third": null, "third_percent": 0, "fourth": null, "fourth_percent": 0, "nitrogen": 49}, "nominal_atomic_percent": {"Al": 16.79, "N": 28.93, "O": 30.11, "Si": 24.16}, "method": "The learned potential PET-MAD-S 1.6 cooled 6 melts of about 100 atoms (starting temperature 3700 to 4100 K) at 82 to 91 K/ps, with its pressure corrected to DFT's, to 45% of their starting temperature, and then to 300 K in a few ps. r²SCAN+rVV10 then relaxed each glass's atoms and volume at 0 K. Springs kept the hot anions from pairing. So fast a quench leaves more disorder than a real glass has, and the composition may really crystallise or unmix. VASP then calculated the cells in r²SCAN+rVV10 at one k-point, without spin. A cell counts as relaxed if no force is over 0.15 eV/Å. A learned potential proposes how the ions follow a strain or a field, and directions in which it slides are pinned. That can leave one cell's modulus a fifth too high. The moduli are Voigt's averages, an upper bound. Neighbours are counted within 1.32 times the cation's usual distance to its three nearest anions, and their means are over the cations. The mean bond length averages each kind of bond's median. The formation energy is from the elements' crystals and molecules, whose runs had their own cutoff and k-meshes, with no correction. The electrons' responses are plain r²SCAN's. The spectrum is of independent electrons on a finer mesh, with the empty bands raised by HSE06's shift. Tauc's line is fitted where α is 30,000 to 200,000 per cm, and no gap is given where it ends well below the cells' lowest transitions. The index is at 633 nm, from ε∞ in a finite field, with that spectrum's dispersion.", "check_against_measurements": {"summary": "Against measurements on dense films and bulk glasses of oxides and oxynitrides, this method's mean error, and its root-mean-square error in a change, were: density 1% low and 5% (45 cases); Young's modulus 18% low and 21% (29 cases); index 1% high and 3% (34 cases); dielectric constant κ 3% low and 37% (76 cases); Tauc gap 13% low and 23% (31 cases, and 1 with no value). Over amorphous materials of all sorts, they were 1% high and 2% for 50 bond lengths, and 1% high and 13% for 53 coordination numbers. No formation energy or thermal conductivity was compared.", "properties": {"density": {"bar": "met", "least_change_taken_as_resolved": "12%"}, "Young's modulus": {"bar": "missed, with an error in a change of 21% (23% among films), against a bar of 11% and 64% for predicting no change", "least_change_taken_as_resolved": "26%"}, "refractive index": {"bar": "missed, with an error in a change of 4.1% among films, against a bar of 3.5% and 19% for predicting no change", "least_change_taken_as_resolved": "7%"}, "dielectric constant κ": {"bar": "missed, with an error in a change of 37% (45% among films), against a bar of 15% and 90% for predicting no change", "least_change_taken_as_resolved": "57%"}, "Tauc gap": {"bar": "missed, with an error in a change of 23%, against a bar of 9% and 39% for predicting no change", "least_change_taken_as_resolved": "26%"}, "mean bond length": {"bar": "missed, with an error in a change of 2.7% among films, against a bar of 2% and 22% for predicting no change", "least_change_taken_as_resolved": "4%"}, "mean coordination number": {"bar": "missed, with an error in a change of 13% (15% among films), against a bar of 10% and 69% for predicting no change", "least_change_taken_as_resolved": "17%"}}}, "density_g_per_cm3": {"mean": 2.922, "standard_error": 0.049, "cells": 6}, "youngs_modulus_gpa": {"mean": 170.925, "standard_error": 8.056, "cells": 6}, "refractive_index": {"mean": 1.803, "standard_error": 0.007, "cells": 4}, "static_dielectric_constant": {"mean": 7.321, "standard_error": 0.117, "cells": 4}, "tauc_gap_ev": {"mean": 4.998, "standard_error": 0.095, "cells": 4}, "mean_coordination": {"mean": 4.069, "standard_error": 0.02, "cells": 6}, "mean_bond_length_angstrom": {"mean": 1.757, "standard_error": 0.002, "cells": 6}, "formation_energy_ev_per_atom": {"mean": -2.052, "standard_error": 0.006, "cells": 6}, "reuss_lower_bound_on_youngs_modulus_gpa": 150.77, "neighbours": {"Al": {"N": {"number": 2.079, "median_distance_angstrom": 1.875}, "O": {"number": 2.089, "median_distance_angstrom": 1.816}}, "N": {"Al": {"number": 1.214, "median_distance_angstrom": 1.875}, "Si": {"number": 1.988, "median_distance_angstrom": 1.722}}, "O": {"Al": {"number": 1.172, "median_distance_angstrom": 1.816}, "Si": {"number": 1.289, "median_distance_angstrom": 1.648}}, "Si": {"N": {"number": 2.389, "median_distance_angstrom": 1.722}, "O": {"number": 1.611, "median_distance_angstrom": 1.648}}}, "spectrum": {"note": "Near and below the gap it includes the defect states that so fast a quench leaves.", "photon_energy_ev": [4.0, 4.5, 5.0, 5.5, 6.0, 6.5, 7.0, 7.5, 8.0], "epsilon_2": [0.002, 0.008, 0.057, 0.139, 0.285, 0.557, 0.87, 1.352, 1.835]}, "notes_on_the_results": {"remarks": ["HSE06's highest filled and lowest empty levels at Γ, which may be a defect's, lie 4.09, 3.99, 4.76, 4.32 eV apart in the cells. It puts the six levels on each side of the gap 0.96 eV further apart, on average, than r²SCAN does.", "Tauc's line is fitted to the cells' mean r²SCAN spectrum of independent electrons, raised by that much, where α is 30,000 to 200,000 cm⁻¹. α first reaches 10,000 cm⁻¹ at 5.15 eV and 100,000 cm⁻¹ at 6.60 eV.", "The cells' own indices are 1.797, 1.787, 1.811, 1.819, and those cells' mean density is 2.860 g/cm³."]}, "run_times": ["melt and quench on the learned potential PET-MAD-S 1.6 (with VASP's single points, to correct its pressure), 6 runs (98 to 100 atoms): 4,828 to 5,605 s each on 4 vCPUs (AMD EPYC).", "r²SCAN+rVV10 relaxation in VASP, 6 runs (98 to 100 atoms): 164 to 271 s each on 16 vCPUs (AMD EPYC, Intel Xeon).", "r²SCAN response to a field in VASP, 4 runs (98 to 100 atoms): 365 to 1,115 s each on 16 vCPUs (AMD EPYC, Intel Xeon).", "r²SCAN+rVV10 force constants in VASP, 4 runs (98 to 100 atoms): 310 to 391 s each on 16 vCPUs (AMD EPYC, Intel Xeon).", "r²SCAN+rVV10 elastic constants in VASP, 6 runs (98 to 100 atoms): 444 to 732 s each on 16 vCPUs (AMD EPYC, Intel Xeon).", "HSE06 levels in VASP, 4 runs (98 to 100 atoms): 71 to 93 s each on 16 vCPUs (AMD EPYC, Intel Xeon).", "r²SCAN optical spectrum in VASP, 4 runs (98 to 100 atoms): 349 to 726 s each on 16 vCPUs (AMD EPYC)."]}